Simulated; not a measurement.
{"formula": "AgCuPdBr6", "space_group": "P4_2nm", "property": "band gap", "method": {"name": "HSE06, without phonons or spin–orbit coupling", "program": "dft", "known_error": "In our tests HSE06 closed several narrow gaps, of up to 0.3 eV, and an optical one of 0.75 eV. A zero can also be false where the real crystal has a lower symmetry."}, "notes": ["The calculation keeps the crystal's symmetry, so it could miss a gap that needs orbitals or charges to order, or atoms to pair.", "The remaining notes are on the crystal's structure and ground state.", "r²SCAN binds monovalent Cu in halides too weakly against divalent Cu and the metal, by 0.3 to 0.5 eV for each Cu atom in our tests against measurement. So it makes the real CuCl, CuBr and CuI unstable, and halides with less Cu too stable."], "caution": "The crystal's structure or ground state is in some doubt; see the notes after the results.", "values": {"band_gap_eV": 0.0}, "structure": {"cell": {"a": 6.253, "c": 11.498}, "sites": [["Ag", "2a", 0, 0, 0], ["Cu", "2a", 0, 0, 0.3218], ["Pd", "2a", 0, 0, 0.6614], ["Br", "4c", 0.1842, 0.1842, 0.496], ["Br", "4c", 0.1989, 0.1989, 0.8178], ["Br", "4c", 0.204, 0.204, 0.1724]], "relaxed_in": "r²SCAN+rVV10", "starting_structure": "a calculated one from the Alexandria database"}, "ground_state": {"method": "r²SCAN+rVV10", "program": "dft", "energy_above_hull_meV_per_atom": 34, "band_gap_eV": 0.0, "magnetic_order": "none"}, "notes_on_the_results": {"notes": ["The remaining notes are on the crystal's structure and ground state.", "In our runs, under 1% of the halogen-rich crystals that began from a measured structure were metals without moments. So the real crystal may distort, split its valences or take moments, and have a gap, though HSE06 seldom opened one in such a metal's own structure."]}, "run_times": {"this_property": ["HSE06 single point with band energies (18 atoms, 75 k-points, bands at 7 k-points): 2.5 min on 16 vCPUs (Intel Xeon).", "HSE06 single point (18 atoms, 75 k-points): 2.5 min on 16 vCPUs (Intel Xeon).", "Together these used 80 vCPU-minutes."]}}